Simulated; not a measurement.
{"formula": "ThZrF8", "space_group": "P2_1/c", "property": "electric field gradients and quadrupole couplings", "method": {"name": "r²SCAN", "program": "dft", "known_error": "In our tests on 74 crystals, 83 quadrupole couplings of various elements lay typically 10% from the measured ones, and within 25% four times in five, though small ones can be far off."}, "notes": ["The gradients are for atoms at rest. Vzz is the tensor's principal value of largest size. A coupling is the size of eQVzz/h, for the isotope's tabulated quadrupole moment Q (Stone, IAEA, INDC(NDS)-0833, 2021). A site's number counts its element's sites in the structure's order.", "Spin–orbit coupling is left out, which can move the gradients at and beside Th. In our tests it moved some heavy elements' by next to nothing, and Bi's in Bi₂Se₃ by over half.", "We haven't compared a gradient at Th1 and Th2 with measurement, so the known error doesn't cover it.", "The remaining notes are on the crystal's structure and ground state.", "The gap of a halide in r²SCAN is typically 25 to 35% too narrow, by our tests."], "values": {"sites": {"Th1": {"Vzz_1e21_V_per_m2": 26.6, "asymmetry": 0.35, "Vzz_axis": "at 86° to its shortest bond (to F)", "isotope": "229Th", "quadrupole_coupling_size_MHz": 1999, "highest_NQR_line_MHz": 586}, "Th2": {"Vzz_1e21_V_per_m2": 24.1, "asymmetry": 0.29, "Vzz_axis": "at 86° to its shortest bond (to F)", "isotope": "229Th", "quadrupole_coupling_size_MHz": 1813, "highest_NQR_line_MHz": 535}, "Zr1": {"Vzz_1e21_V_per_m2": -4.64, "asymmetry": 0.61, "isotope": "91Zr", "quadrupole_coupling_size_MHz": 19.7, "highest_NQR_line_MHz": 5.57}, "Zr2": {"Vzz_1e21_V_per_m2": 5.05, "asymmetry": 0.47, "isotope": "91Zr", "quadrupole_coupling_size_MHz": 21.5, "highest_NQR_line_MHz": 6.2}, "F1": {"Vzz_1e21_V_per_m2": 7.74, "asymmetry": 0.53}, "F2": {"Vzz_1e21_V_per_m2": 8.37, "asymmetry": 0.42}, "F3": {"Vzz_1e21_V_per_m2": 6.12, "asymmetry": 0.53}, "F4": {"Vzz_1e21_V_per_m2": 8.12, "asymmetry": 0.44}, "F5": {"Vzz_1e21_V_per_m2": 5.68, "asymmetry": 0.28}, "F6": {"Vzz_1e21_V_per_m2": 9.98, "asymmetry": 0.3}, "F7": {"Vzz_1e21_V_per_m2": 7.12, "asymmetry": 0.11}, "F8": {"Vzz_1e21_V_per_m2": 5.67, "asymmetry": 0.3}, "F9": {"Vzz_1e21_V_per_m2": 7.75, "asymmetry": 0.27}, "F10": {"Vzz_1e21_V_per_m2": 8.06, "asymmetry": 0.36}, "F11": {"Vzz_1e21_V_per_m2": 7.98, "asymmetry": 0.47}, "F12": {"Vzz_1e21_V_per_m2": 6.42, "asymmetry": 0.19}, "F13": {"Vzz_1e21_V_per_m2": 6.74, "asymmetry": 0.22}, "F14": {"Vzz_1e21_V_per_m2": 7.91, "asymmetry": 0.38}, "F15": {"Vzz_1e21_V_per_m2": 7.62, "asymmetry": 0.36}, "F16": {"Vzz_1e21_V_per_m2": 8.35, "asymmetry": 0.46}}}, "structure": {"cell": {"a": 8.264, "b": 8.557, "c": 16.435, "beta": 100.74}, "sites": [["Th", "4e", 0.1657, 0.0971, 0.3892], ["Th", "4e", 0.2782, 0.5926, 0.3221], ["Zr", "4e", 0.205, 0.2236, 0.1358], ["Zr", "4e", 0.3256, 0.7353, 0.5789], ["F", "4e", 0.0276, 0.635, 0.3752], ["F", "4e", 0.0453, 0.0903, 0.5949], ["F", "4e", 0.0485, 0.6095, 0.2209], ["F", "4e", 0.0805, 0.7222, 0.0743], ["F", "4e", 0.1608, 0.1433, 0.8513], ["F", "4e", 0.2267, 0.5134, 0.5994], ["F", "4e", 0.2331, 0.2447, 0.5148], ["F", "4e", 0.2322, 0.6408, 0.8362], ["F", "4e", 0.2443, 0.1256, 0.2513], ["F", "4e", 0.2723, 0.5708, 0.0028], ["F", "4e", 0.2929, 0.0903, 0.7111], ["F", "4e", 0.3379, 0.6331, 0.4684], ["F", "4e", 0.3459, 0.7146, 0.2007], ["F", "4e", 0.4551, 0.1326, 0.4094], ["F", "4e", 0.4576, 0.2062, 0.1466], ["F", "4e", 0.4784, 0.0882, 0.8765]], "relaxed_in": "r²SCAN", "starting_structure": "a calculated one from the Materials Project"}, "ground_state": {"method": "r²SCAN", "program": "dft", "energy_above_hull_meV_per_atom": 0, "magnetic_order": "none"}, "run_times": {"this_property": ["r²SCAN single point with electric field gradients (80 atoms, 40 k-points): 86 s on 16 vCPUs (Intel Xeon)."]}}